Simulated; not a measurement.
{"material": "amorphous MgZnO₂ on Si", "family": "amorphous insulators on silicon, germanium and other cubic channels", "design": {"channel": "Si", "host": "Zn", "guest": "Mg", "share": 0.5, "nitrogen": 0}, "what": "one cell of amorphous MgZnO₂", "formula": "Mg34Zn34O68", "method": "Quenched from the melt with the learned potential PET-MAD, which also gave the vibrations, and relaxed with its cell in r²SCAN (our DFT code). The gap with vibrations is from one snapshot, so its difference from the gap at rest is noisy. A gap is at Γ. It passes over one filled level for every 20 anions, and up to as many empty ones that are spread over fewer than ten atoms. The optical permittivity is from r²SCAN in VASP.", "check_against_measurements": {"summary": "This method failed its check, against internal photoemission from one group on 12 channels and photoemission from seven groups on silicon. Between channels, a change in the insulator's conduction edge over the channel's valence edge was 0.68 eV off (root mean square), where 0.5 was allowed and predicting no change gives 0.70. A change of insulator was 0.69 eV off for electrons, against 0.64, and 0.87 for holes, against 0.92. Without silica, both were about twice as far off as predicting no change. Against internal photoemission, the conduction edges of insulators other than silica lay 0.5 eV too low on silicon, on average, and 0.5 eV too high on germanium. Barriers for holes were 0.7 eV too high on average, and Al₂O₃'s and HfO₂'s on silicon 0.9 to 2.3 eV too high. Nine of the alloy channels weren't compared, SiGe among them. The channel's gap, which the barrier for electrons subtracts, is unchecked, as are the density, the permittivity and the bonds.", "properties": {}}, "caveats": ["By our own rule, a cell is partly crystallised if its cations' strongest Bragg peak is over half a perfect crystal's. Glassy ones have 0.15 to 0.4 of it, and some lie between.", "The hybrid's gaps of these glasses can miss those of real films by about 2 eV either way. Silica's is 9.9 eV against a measured 8.9 (Afanas'ev and Stesmans, 2000)."], "quench_ps": 14.7, "partly_crystallised": false, "density_g_cm3": 4.053, "optical_permittivity_zz": 3.441, "gap_ev": {"r2scan": 2.056, "hse06": 3.176, "dielectric_dependent_pbe0": 4.283, "dielectric_dependent_pbe0_with_vibrations": 4.031}, "cations": {"Mg": {"anions_around": 4.235, "median_bond_angstrom": 1.991}, "Zn": {"anions_around": 3.853, "median_bond_angstrom": 1.973}}, "largest_force_left_ev_angstrom": 0.031, "structure_from_learned_potential": {"lattice_angstrom": [[11.943, 0.0, 0.0], [0.0, 11.943, 0.0], [0.0, 0.0, 11.943]], "sites_fractional": [["Mg", 0.3656, 0.7658, 0.1581], ["O", 0.0524, 0.2301, 0.228], ["Zn", 0.8126, 0.4782, 0.9554], ["Zn", 0.7164, 0.984, 0.8267], ["Mg", 0.6459, 0.7955, 0.9385], ["Zn", 0.4974, 0.8691, 0.3752], ["O", 0.17, 0.5775, 0.9682], ["O", 0.0293, 0.5965, 0.6025], ["O", 0.6312, 0.9582, 0.968], ["O", 0.6861, 0.4744, 0.503], ["Zn", 0.8589, 0.2555, 0.9946], ["O", 0.2536, 0.6956, 0.5027], ["Zn", 0.2051, 0.3189, 0.4922], ["Mg", 0.1006, 0.5854, 0.749], ["Mg", 0.6447, 0.7482, 0.2417], ["O", 0.3231, 0.0721, 0.8731], ["Zn", 0.2908, 0.8387, 0.5683], ["Zn", 0.9642, 0.938, 0.4159], ["Mg", 0.734, 0.8269, 0.5638], ["O", 0.1874, 0.9379, 0.663], ["Zn", 0.3286, 0.2054, 0.982], ["Mg", 0.386, 0.2479, 0.6066], ["O", 0.0942, 0.4273, 0.7956], ["O", 0.5843, 0.7807, 0.4964], ["Zn", 0.6997, 0.2947, 0.8217], ["Mg", 0.0921, 0.6903, 0.4953], ["O", 0.395, 0.919, 0.1023], ["Mg", 0.7792, 0.0964, 0.4501], ["Zn", 0.9214, 0.8729, 0.8742], ["O", 0.2865, 0.3353, 0.3341], ["Mg", 0.3717, 0.7313, 0.8085], ["O", 0.9316, 0.9027, 0.03], ["O", 0.1014, 0.4717, 0.1711], ["O", 0.2483, 0.1671, 0.5495], ["O", 0.8392, 0.5783, 0.0851], ["Mg", 0.4825, 0.4405, 0.7544], ["O", 0.8877, 0.3839, 0.6023], ["Zn", 0.1628, 0.8103, 0.7573], ["O", 0.4903, 0.2175, 0.9741], ["O", 0.996, 0.1403, 0.9967], ["O", 0.6181, 0.9164, 0.2653], ["Mg", 0.1353, 0.3638, 0.2838], ["O", 0.4846, 0.5793, 0.6475], ["O", 0.8445, 0.5127, 0.7988], ["O", 0.2515, 0.8142, 0.9038], ["O", 0.809, 0.9302, 0.4569], ["O", 0.3675, 0.6151, 0.0991], ["O", 0.7433, 0.6826, 0.6575], ["Zn", 0.5396, 0.1845, 0.3489], ["Mg", 0.0349, 0.8824, 0.1563], ["Zn", 0.0726, 0.0841, 0.293], ["O", 0.7231, 0.1673, 0.5854], ["O", 0.205, 0.3123, 0.963], ["Zn", 0.8573, 0.673, 0.7795], ["Mg", 0.4915, 0.5696, 0.2388], ["Mg", 0.3225, 0.5758, 0.6015], ["Zn", 0.3744, 0.2534, 0.2237], ["Mg", 0.9371, 0.4678, 0.1668], ["Mg", 0.6067, 0.0854, 0.6607], ["Zn", 0.7797, 0.9299, 0.2832], ["O", 0.8641, 0.2492, 0.8183], ["Zn", 0.5605, 0.9113, 0.1114], ["O", 0.8738, 0.0069, 0.7946], ["Zn", 0.4067, 0.3965, 0.4295], ["O", 0.8149, 0.3718, 0.2459], ["O", 0.3091, 0.4125, 0.5709], ["O", 0.0623, 0.3614, 0.4384], ["Mg", 0.5744, 0.6009, 0.4763], ["Mg", 0.9419, 0.3832, 0.7585], ["O", 0.6305, 0.3811, 0.7071], ["O", 0.3778, 0.3083, 0.7603], ["O", 0.6957, 0.1673, 0.3368], ["Mg", 0.1174, 0.2131, 0.0759], ["Mg", 0.6488, 0.3184, 0.5507], ["O", 0.9442, 0.3891, 0.0147], ["Mg", 0.0937, 0.4351, 0.9782], ["Mg", 0.1189, 0.0656, 0.5831], ["O", 0.532, 0.2837, 0.1974], ["O", 0.2481, 0.6556, 0.7315], ["O", 0.4377, 0.5467, 0.3942], ["O", 0.1655, 0.9638, 0.2135], ["O", 0.9286, 0.9923, 0.2435], ["O", 0.2703, 0.169, 0.127], ["Zn", 0.7687, 0.4882, 0.3659], ["Zn", 0.8424, 0.143, 0.6876], ["O", 0.5292, 0.7095, 0.8597], ["Zn", 0.9184, 0.6996, 0.3092], ["O", 0.235, 0.7294, 0.2554], ["Mg", 0.3291, 0.0084, 0.7232], ["Mg", 0.1874, 0.864, 0.3446], ["O", 0.0432, 0.7249, 0.1065], ["Zn", 0.324, 0.9438, 0.9619], ["Zn", 0.6005, 0.658, 0.7253], ["Zn", 0.316, 0.5234, 0.9704], ["Zn", 0.5259, 0.8516, 0.6267], ["Mg", 0.1684, 0.6178, 0.1495], ["O", 0.6406, 0.1366, 0.816], ["O", 0.9293, 0.1546, 0.4285], ["Mg", 0.8901, 0.0492, 0.0869], ["Mg", 0.9725, 0.4845, 0.5028], ["O", 0.6586, 0.9285, 0.6772], ["Mg", 0.984, 0.1277, 0.8377], ["Zn", 0.1159, 0.7313, 0.962], ["Mg", 0.3136, 0.0294, 0.1936], ["Zn", 0.4639, 0.1751, 0.8186], ["O", 0.4545, 0.479, 0.9136], ["O", 0.3922, 0.8553, 0.6995], ["Zn", 0.7078, 0.5427, 0.1577], ["O", 0.0238, 0.7424, 0.8164], ["Mg", 0.8719, 0.7414, 0.0654], ["O", 0.6554, 0.597, 0.3076], ["Zn", 0.3132, 0.071, 0.4394], ["O", 0.033, 0.7902, 0.3837], ["Mg", 0.6971, 0.2549, 0.1999], ["O", 0.6998, 0.3571, 0.9721], ["O", 0.8118, 0.7767, 0.2226], ["O", 0.4706, 0.7376, 0.2808], ["O", 0.7997, 0.7599, 0.9044], ["O", 0.0126, 0.1551, 0.6696], ["Zn", 0.9723, 0.2585, 0.5423], ["O", 0.4489, 0.1027, 0.6657], ["O", 0.3431, 0.9089, 0.4291], ["O", 0.5019, 0.2761, 0.4868], ["Mg", 0.5137, 0.6146, 0.0051], ["O", 0.403, 0.1022, 0.3127], ["O", 0.1149, 0.0005, 0.4334], ["Mg", 0.6274, 0.1251, 0.9859], ["Zn", 0.9118, 0.2605, 0.311], ["Zn", 0.3358, 0.6698, 0.3651], ["O", 0.5954, 0.7443, 0.0828], ["O", 0.9216, 0.5509, 0.3588], ["Mg", 0.5409, 0.366, 0.0314], ["Zn", 0.7573, 0.4896, 0.6524], ["O", 0.5669, 0.5035, 0.1125], ["O", 0.761, 0.1532, 0.0809], ["Zn", 0.2322, 0.351, 0.8015]]}, "structure_after_r2scan": {"lattice_angstrom": [[11.631, 0.042, 0.015], [0.042, 11.932, -0.134], [0.015, -0.134, 12.215]], "sites_fractional": [["Mg", 0.3648, 0.764, 0.1622], ["O", 0.0558, 0.2343, 0.2366], ["Zn", 0.8227, 0.4835, 0.9428], ["Zn", 0.7149, 0.9801, 0.8302], ["Mg", 0.6445, 0.7946, 0.9444], ["Zn", 0.4994, 0.8677, 0.3775], ["O", 0.1365, 0.5686, 0.9259], ["O", 0.0347, 0.5961, 0.6095], ["O", 0.6297, 0.9591, 0.9719], ["O", 0.6916, 0.4831, 0.4996], ["Zn", 0.8475, 0.258, 0.9916], ["O", 0.2516, 0.6892, 0.4967], ["Zn", 0.212, 0.3293, 0.5062], ["Mg", 0.0982, 0.5743, 0.7554], ["Mg", 0.6375, 0.7381, 0.2446], ["O", 0.3335, 0.0663, 0.8783], ["Zn", 0.2875, 0.8347, 0.5619], ["Zn", 0.9704, 0.9408, 0.4191], ["Mg", 0.7424, 0.8238, 0.5653], ["O", 0.1857, 0.9356, 0.6591], ["Zn", 0.328, 0.2044, 0.9877], ["Mg", 0.3952, 0.2287, 0.6101], ["O", 0.0948, 0.4039, 0.7736], ["O", 0.5917, 0.7798, 0.495], ["Zn", 0.6979, 0.2955, 0.8111], ["Mg", 0.0818, 0.6714, 0.4804], ["O", 0.3964, 0.9194, 0.1061], ["Mg", 0.7814, 0.0934, 0.4513], ["Zn", 0.9218, 0.8764, 0.8849], ["O", 0.2874, 0.347, 0.3527], ["Mg", 0.3686, 0.7368, 0.8067], ["O", 0.9213, 0.9072, 0.0379], ["O", 0.0982, 0.4801, 0.1873], ["O", 0.2493, 0.1728, 0.5499], ["O", 0.8395, 0.5776, 0.0753], ["Mg", 0.4692, 0.4412, 0.7285], ["O", 0.8702, 0.3728, 0.5984], ["Zn", 0.1539, 0.8063, 0.745], ["O", 0.4911, 0.2277, 0.9828], ["O", 0.991, 0.1415, 0.0033], ["O", 0.6194, 0.9138, 0.2667], ["Mg", 0.1317, 0.3732, 0.299], ["O", 0.4867, 0.5895, 0.6424], ["O", 0.8612, 0.5147, 0.7929], ["O", 0.2454, 0.8268, 0.8899], ["O", 0.8115, 0.9282, 0.4579], ["O", 0.326, 0.6492, 0.0515], ["O", 0.7449, 0.6809, 0.6622], ["Zn", 0.5417, 0.1871, 0.3657], ["Mg", 0.036, 0.887, 0.1542], ["Zn", 0.0745, 0.0868, 0.2969], ["O", 0.7293, 0.1614, 0.5893], ["O", 0.1962, 0.2959, 0.9506], ["Zn", 0.8648, 0.6782, 0.7802], ["Mg", 0.5272, 0.4848, 0.2583], ["Mg", 0.3171, 0.5841, 0.6036], ["Zn", 0.3693, 0.2607, 0.2403], ["Mg", 0.9357, 0.4623, 0.1539], ["Mg", 0.6109, 0.0817, 0.6631], ["Zn", 0.7827, 0.9259, 0.284], ["O", 0.8626, 0.2461, 0.8191], ["Zn", 0.5654, 0.9102, 0.1171], ["O", 0.877, 0.0073, 0.8012], ["Zn", 0.4184, 0.3946, 0.4496], ["O", 0.8236, 0.3741, 0.2513], ["O", 0.3243, 0.4178, 0.5899], ["O", 0.0631, 0.3654, 0.4529], ["Mg", 0.5717, 0.6043, 0.494], ["Mg", 0.9356, 0.3712, 0.7453], ["O", 0.6326, 0.3902, 0.7037], ["O", 0.387, 0.2936, 0.7596], ["O", 0.7017, 0.1683, 0.3391], ["Mg", 0.1114, 0.2231, 0.0824], ["Mg", 0.6737, 0.3227, 0.5546], ["O", 0.9472, 0.383, 0.012], ["Mg", 0.086, 0.4183, 0.9417], ["Mg", 0.1235, 0.0663, 0.5846], ["O", 0.5303, 0.3165, 0.2489], ["O", 0.2469, 0.6519, 0.7361], ["O", 0.4523, 0.5383, 0.3964], ["O", 0.1699, 0.963, 0.2177], ["O", 0.9283, 0.9965, 0.2452], ["O", 0.273, 0.1797, 0.1334], ["Zn", 0.7788, 0.497, 0.3633], ["Zn", 0.8485, 0.1293, 0.6898], ["O", 0.5249, 0.7162, 0.864], ["Zn", 0.9149, 0.7042, 0.3139], ["O", 0.2375, 0.7211, 0.2606], ["Mg", 0.3293, 0.9936, 0.7316], ["Mg", 0.1917, 0.8595, 0.3448], ["O", 0.0509, 0.7314, 0.0967], ["Zn", 0.3279, 0.9389, 0.9679], ["Zn", 0.5975, 0.6659, 0.733], ["Zn", 0.2943, 0.5414, 0.9295], ["Zn", 0.5292, 0.8555, 0.6222], ["Mg", 0.167, 0.6216, 0.1503], ["O", 0.6365, 0.136, 0.819], ["O", 0.9345, 0.152, 0.4294], ["Mg", 0.8833, 0.056, 0.094], ["Mg", 0.9645, 0.4824, 0.5196], ["O", 0.6662, 0.9257, 0.68], ["Mg", 0.9865, 0.1307, 0.8458], ["Zn", 0.1249, 0.7315, 0.9557], ["Mg", 0.3161, 0.0359, 0.1948], ["Zn", 0.464, 0.1651, 0.8242], ["O", 0.4409, 0.4914, 0.8885], ["O", 0.3917, 0.8441, 0.6913], ["Zn", 0.6891, 0.5622, 0.1206], ["O", 0.018, 0.7523, 0.8151], ["Mg", 0.875, 0.7411, 0.0646], ["O", 0.6666, 0.5796, 0.2809], ["Zn", 0.3048, 0.0689, 0.4375], ["O", 0.0359, 0.7931, 0.3859], ["Mg", 0.6933, 0.2636, 0.2117], ["O", 0.7, 0.3705, 0.9551], ["O", 0.812, 0.7725, 0.2212], ["O", 0.4706, 0.7391, 0.2829], ["O", 0.7993, 0.7581, 0.9075], ["O", 0.0155, 0.1558, 0.6724], ["Zn", 0.9771, 0.2544, 0.5436], ["O", 0.4487, 0.0832, 0.6649], ["O", 0.3454, 0.9089, 0.4318], ["O", 0.5151, 0.2728, 0.5043], ["Mg", 0.4894, 0.6236, 0.003], ["O", 0.4021, 0.1087, 0.3171], ["O", 0.1245, 0.0056, 0.4331], ["Mg", 0.624, 0.1266, 0.9868], ["Zn", 0.9094, 0.2575, 0.3171], ["Zn", 0.3471, 0.6583, 0.3611], ["O", 0.5958, 0.7371, 0.0838], ["O", 0.9302, 0.5728, 0.3924], ["Mg", 0.5341, 0.3866, 0.9855], ["Zn", 0.7538, 0.5039, 0.6541], ["O", 0.5405, 0.5026, 0.0989], ["O", 0.7508, 0.165, 0.0858], ["Zn", 0.2346, 0.3281, 0.7916]]}, "run_times": ["r²SCAN and HSE06 on the channel's crystal in our DFT code (8 atoms): 26 s on 16 vCPUs (Intel Xeon).", "melt, quench and vibrations of the glass with PET-MAD, 6 runs (136 atoms): 1,378 to 4,436 s each on 4 vCPUs (AMD EPYC, Intel Xeon).", "r²SCAN relaxation of the glass in our DFT code, 6 runs (136 atoms): 295 to 636 s each on 16 vCPUs (AMD EPYC, Intel Xeon).", "levels of the glass in our DFT code, once with HSE06 and twice with dielectric-dependent PBE0, 6 runs (136 atoms): 418 to 1,185 s each on 16 vCPUs (AMD EPYC, Intel Xeon).", "melt and quench of the insulator on the channel with PET-MAD, 10 runs (256 atoms): 845 to 4,415 s each on 16 vCPUs (AMD EPYC, Intel Xeon).", "r²SCAN relaxation of the stack in our DFT code, 10 runs (256 atoms): 125 to 517 s each on 16 vCPUs (AMD EPYC, Intel Xeon)."]}